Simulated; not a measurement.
{"formula": "Fe6Ge2B", "space_group": "P-62m", "property": "optical response and colour of a metal", "method": {"name": "r²SCAN", "program": "dft", "known_error": "In our tests on 21 metals, its reflectance near 633 nm missed the measured one by 4 percentage points in the median, but by 19 to 28 in copper, TiN and AuAl₂, and in an earlier test by 38 in VN."}, "notes": ["The spectrum is that of independent particles, without local fields or spin–orbit coupling. The free electrons' damping isn't calculated, but taken as 0.1 eV. The transitions between bands are smeared by 0.1 eV, and their lifetimes, which would smooth peaks and dips, are left out.", "A reflectance is a flat surface's at normal incidence, and the colour is that of its mirror reflection in daylight. They and ε are means over polarisations. The film is free-standing and has that mean ε, and the sunlight is AM1.5G. The sphere is far smaller than the wavelength, and a value for a range is a mean over photon energy.", "These are the figures of the magnetic order that is given, and can change much with that order. The plasma energy and colour can be far off if the moments are false.", "The lowest plasmon is taken as the first energy at which ε₁ rises through zero with an ε₂ under 2, or under 5 if that zero is sharp. The strongest peak of energy loss can lie far higher. Over 8 eV ε₁ often grazes zero, so the plasmon can be many eV wide, and another zero could have counted. Its energy hasn't been tested against measurement.", "The remaining notes are on the crystal's structure and ground state.", "r²SCAN puts the magnetic metals Cr, Fe and Co too low in energy beside many of their compounds, so one that has been made can seem unstable, most of all where that element is among its competing phases.", "r²SCAN can give a metal moments that are too large, or that the real one lacks, and can choose the wrong order."], "structure": {"cell": {"a": 6.287, "c": 2.991}, "sites": [["Fe", "3f", 0.2376, 0, 0], ["Fe", "3g", 0.6295, 0, 0.5], ["Ge", "2c", "1/3", "2/3", 0], ["B", "1b", 0, 0, 0.5]], "relaxed_in": "r²SCAN", "starting_structure": "a calculated one from the Open Quantum Materials Database"}, "values": {"unscreened_plasma_energy_of_free_electrons_eV": 3.26, "least_unscreened_plasma_energy_over_polarisations_eV": 3.12, "polarisation_of_plasmon_and_onset": "none, as they are those of the mean ε", "lowest_plasmon_eV": 21.11, "interband_onset_eV": null, "reflectance_percent": {"450 nm": 53, "550 nm": 59, "633 nm": 60, "650 nm": 60}, "permittivity_at_633_nm": {"ε1": -2.2, "ε2": 27}, "interband_ε2": {"0.5 eV": 59, "0.75 eV": 51, "1 eV": 41, "1.25 eV": 37, "1.5 eV": 34, "2 eV": 26, "3 eV": 13, "5 eV": 9.5}, "plasmonic_quality_−ε1/ε2_at_633_nm": 0.08, "colour_CIELAB": {"L*": 81, "a*": -2, "b*": 5, "C*": 5}, "sunlight_absorbed_by_an_opaque_piece_percent": 40, "daylight_through_a_10_nm_film_percent": 19, "width_of_hyperbolic_range_eV": 0.0, "absorption_of_a_small_sphere_in_water_um2_per_um3": {"400 to 700 nm": 15, "700 to 1350 nm": 3.9}, "mean_interband_ε2_from_800_to_2500_nm": 44}, "ground_state": {"method": "r²SCAN", "program": "dft", "energy_above_hull_meV_per_atom": 22, "magnetic_order": "ferromagnetic"}, "notes_on_the_results": {"notes": ["The free electrons' plasma energy is 3.26 eV (3.3 across c and 3.1 along c). The mean ε₁ first rises through zero at 0.43 eV, but with an ε₂ of 71 that is too damped to count as a plasmon. The lowest zero that is sharp, or has little loss, is the plasmon at 21.11 eV.", "Up to 8 eV, the mean ε₂ of the transitions between bands has a local peak of 9.8 at 5.6 eV. It is already over 1 at 0.3 eV, the lowest energy that is looked at, so no onset is given. A clear window, in which it stays under 1 just above the plasmon, is looked for only where the plasmon lies under 5 eV.", "At 633 nm, depending on the polarisation, it reflects 59% across c and 62% along c, a contrast of 3 points.", "Between 0.5 and 5 eV, a small sphere of it in water absorbs with its most prominent peak at 4.24 eV, where its cross-section for each volume is 52 μm² per μm³ and ε is −0.25 + 7.3i for the polarisation that absorbs most. The sphere's plasmon needs ε₁ near −3.5 and a small ε₂.", "From 5.31 eV to 5.97 eV, ε₁ is negative for one polarisation and positive for another, and that is the widest of several such stretches. But to count as hyperbolic it has to be larger in size than ε₂ in both, and no such range is 0.05 eV wide. Within that stretch it comes nearest at 5.79 eV, where ε is −0.80 + 9.3i across c and 0.91 + 10i along c."]}, "run_times": {"this_property": ["r²SCAN single point with independent-particle optics (9 atoms, 1,088 k-points, 64 empty bands, spin-polarised): 57 min on 4 vCPUs (Intel Xeon 6975P-C)."]}}